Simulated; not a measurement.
{"series": "The residual resistivity of aluminides with Zr on sites of Al, about 3 for each 100 of all the crystal's sites", "what_changes": "the host", "about": "These values are gathered from the members' own records, and the series may have further members that aren't given here. A pair of members is compared in the methods that have both. The methods disagree on it if two put it in opposite orders, each by more than any stated margin, and it's otherwise too close to tell if one is within that margin. Signs are counted likewise. A percentage is null where the mean size is within the margin. Agreement between methods doesn't show that they're right.", "quantities": [{"quantity": "the residual resistivity, in µΩ·cm", "methods_and_checks": ["The Kubo–Greenwood formula on plane-wave DFT in VASP, with our own extrapolation from an added scattering rate η to none, in three random supercells of about 200 sites, with their atoms at rest after relaxations by a learned potential and then PBEsol. The cells' scatter leaves a value unsure by several per cent or more, in all the methods alike, so close members' order is unsure. We didn't calculate whether a crystal would hold so much disorder. We compared about 680 of our results with about 3 defects for each 100 sites, in PBEsol, with the dilute limit by another method and program, which they needn't match exactly. In hosts with ample carriers, about 530 defects with no spin gave a median of 0.99 times that limit, with four fifths between 0.78 and 1.22 times, and all between 0.3 and 2.5. Another 70 weak scatterers, whose limit is under 5 µΩ·cm, gave 0.8 to 2.3 times, and 34 that were run with spin 0.2 to 1.9. In semimetals and other hosts with few carriers, 46 gave 0.1 to 3.3 times. That leaves out the cases that we call unresolved and ten whose guests lay in another place, and no larger amount was compared. The functionals share these errors, so their spread is no bound on them. This method narrowly passed its lab check on crystals. r²SCAN (or PBEsol, for three with moments) was off by a factor of 1.32 on average, where our limit for passing is 1.35, against the measured residual resistivities of 21 crystals with 2 to 26% of vacancies or solutes. It gave 0.6 to 1.3 times the measured value, but 3.5 times for one nitride whose perfect crystal is unstable. It put in the right order all ten pairs that differ only in amount, and whose measured values differ by over 20%. None had interstitials or exchanged atoms, and none was of NiAl, TiN, Ru, Mo, Rh or Ir."], "members": [{"member": "CuAl2 (θ phase), with 2.9 for each 100 of all its sites, which is 4% of its Al sites", "note": "In the relaxation up to 16 of a cell's atoms on sites moved by over 0.6 Å, so many of its defects may have changed their form, and the name says only how they began.", "r²SCAN": 31.8, "PBEsol": 30.6, "LDA": 30.2}, {"member": "NiAl (CsCl type), with 2.8 for each 100 of all its sites, which is 6% of its Al sites", "r²SCAN": 24.5, "PBEsol": 25.3, "LDA": 25.7}, {"member": "RuAl (CsCl type), with 2.8 for each 100 of all its sites, which is 6% of its Al sites", "r²SCAN": 12.4, "PBEsol": 12.6, "LDA": 12.7}], "agreement": {"margin": 2.0, "all methods": {"on_each_member's_sign": {"agree": 3, "disagree": 0}, "on_each_pair's_order": {"agree": 3, "disagree": 0}}, "PBEsol against r²SCAN": {"on_each_member's_sign": {"agree": 3, "disagree": 0}, "on_each_pair's_order": {"agree": 3, "disagree": 0}, "mean_difference": -0.0667, "mean_absolute_difference_as_percent_of_the_mean_size": 3.2, "mean_absolute_difference_in_changes_between_members_as_percent_of_their_mean_size": 10.3}, "LDA against r²SCAN": {"on_each_member's_sign": {"agree": 3, "disagree": 0}, "on_each_pair's_order": {"agree": 3, "disagree": 0}, "mean_difference": -0.0333, "mean_absolute_difference_as_percent_of_the_mean_size": 4.5, "mean_absolute_difference_in_changes_between_members_as_percent_of_their_mean_size": 14.4}}}]}